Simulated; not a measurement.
{"formula": "PdAu5In2", "space_group": "Pbam", "property": "electric field gradients and quadrupole couplings", "method": {"name": "r²SCAN", "program": "our DFT code", "known_error": "These runs use's own PAW data, which differ from the ground state's."}, "notes": ["The gradients are for atoms at rest. Vzz is the tensor's principal value of largest size. A coupling is the size of eQVzz/h, for the isotope's tabulated quadrupole moment Q (Stone, IAEA, INDC(NDS)-0833, 2021). A site's number counts its element's sites in the structure's order.", "Spin–orbit coupling is left out, which can move the gradients at and beside Au and In. In our tests it moved some heavy elements' by next to nothing, and Bi's in Bi₂Se₃ by over half."], "caution": "Some of these results are doubtful; see the notes after them.", "values": {"sites": {"Pd": {"Vzz_1e21_V_per_m2": -5.08, "asymmetry": 0.13, "isotope": "105Pd", "quadrupole_coupling_size_MHz": 81.1, "highest_NQR_line_MHz": 24.3}, "Au1": {"Vzz_1e21_V_per_m2": -10.4, "asymmetry": 0.22, "Vzz_axis": "at 45° to its shortest bond (to Au)", "isotope": "197Au", "quadrupole_coupling_size_MHz": 137, "highest_NQR_line_MHz": 69.2}, "Au2": {"Vzz_1e21_V_per_m2": -10.4, "asymmetry": 0.02, "Vzz_axis": "at 45° to its shortest bond (to Au)", "isotope": "197Au", "quadrupole_coupling_size_MHz": 137, "highest_NQR_line_MHz": 68.5}, "Au3": {"Vzz_1e21_V_per_m2": -9.6, "asymmetry": 0.18, "Vzz_axis": "along c", "isotope": "197Au", "quadrupole_coupling_size_MHz": 127, "highest_NQR_line_MHz": 63.8}, "In": {"Vzz_1e21_V_per_m2": 1.22, "asymmetry": 0.08, "isotope": "115In", "quadrupole_coupling_size_MHz": 22.8, "highest_NQR_line_MHz": 3.79}}}, "structure": {"cell": {"a": 5.894, "b": 11.816, "c": 4.122}, "sites": [["Pd", "2a", 0, 0, 0], ["Au", "2c", 0, 0.5, 0], ["Au", "4g", 0.0067, 0.2511, 0], ["Au", "4h", 0.2476, 0.627, 0.5], ["In", "4h", 0.236, 0.8811, 0.5]], "relaxed_in": "r²SCAN", "starting_structure": "a calculated one from the Alexandria database"}, "ground_state": {"method": "r²SCAN", "program": "our DFT code", "energy_above_hull_meV_per_atom": 15, "magnetic_order": "none"}, "notes_on_the_results": {"notes": ["At Au1, a coarser mesh of k-points changes the gradient by 8%.", "At Au2, a coarser mesh of k-points changes the gradient by 6%.", "By Löwdin's projections in our DFT code, Au1's d orbitals hold 9.72 electrons, and dxy + dx²−y² − (dxz + dyz)/2 − dz² is −0.03, with z along the axis of Vzz; Au2's d orbitals hold 9.72 electrons, and dxy + dx²−y² − (dxz + dyz)/2 − dz² is −0.03, with z along the axis of Vzz; Au3's d orbitals hold 9.72 electrons, and dxy + dx²−y² − (dxz + dyz)/2 − dz² is −0.03, with z along the axis of Vzz. These counts move charge from anions to cations, so they compare only between sites with like neighbours, and to about 0.03 electron. A positive imbalance makes Vzz more positive, but uneven p orbitals, which aren't counted, often outweigh it.", "The gradient at Pd is what is left of large parts that cancel. In our repeats of gradients over 0.3 × 10²¹ V/m² that passed our other checks, our DFT code's and VASP's sizes differed by over a quarter at 3 of 36 sites of Pd.", "The gradient at Au1, Au2 and Au3 is less sure than the known error says. Those of linear gold(I) were 11 to 38% too small, and those of square-planar gold(III) up to 1.9 mm/s off, most of all where the measured one is near zero.", "At Pd and In, a coarser mesh of k-points may change the gradient by up to a quarter, or by 0.04 × 10²¹ V/m² where it is small."]}, "run_times": {"this_property": ["Our DFT code, r²SCAN single point with electric field gradients (16 atoms, 640 k-points): 4.4 min on 4 vCPUs (Intel Xeon).", "Our DFT code, r²SCAN single point with electric field gradients on a coarser k-mesh as a check (16 atoms, 288 k-points): 73 s on 4 vCPUs (Intel Xeon).", "Our DFT code, r²SCAN single point (16 atoms, 288 k-points): 19 s on 16 vCPUs (AMD EPYC).", "Together these used 28 vCPU-minutes."]}}